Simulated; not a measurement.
{"formula": "K2Pb3(CO3)3F2", "space_group": "P6_3/mmc", "property": "relaxed structure and formation energy", "method": {"name": "r²SCAN+rVV10", "program": "dft", "known_error": "On layered crystals in our tests, it missed measured formation enthalpies by 0.08 eV per atom and volumes by 1.9% on average. Its competing phases and elements may have used any of our builds. Put on one zero, their energies agreed within 0.13 meV per atom in nine of ten, but about one magnetic run in fifty ended in another state."}, "notes": ["A learned potential took the relaxation's first steps, and DFT finished it. No distortion of lower symmetry was looked for, except any that an order of spins or orbitals brings, so the crystal may be unstable against one.", "The values with spin–orbit coupling rest on a further run, with no atom moved. All the others leave it out. In our tests on four compounds of Pb, formation energies lay 0.12 eV per atom below measured enthalpies on average without the coupling, and 0.03 below with it.", "The hull is built from a list of measured and predicted phases of these elements, in the same method. Most of those were relaxed by a learned potential and then loosely by DFT, which in a few left the potential's cell as it was.", "Without spin–orbit coupling, which lowers free atoms of Tl, Pb, Bi and Po, the cohesive energy is too high.", "A label such as Pb1 counts that element's sites, in the structure's order.", "The formation energy is relative to bcc K, fcc Pb, graphite, O₂ molecules and F₂ molecules.", "Our list of phases has no other structure of this formula, so none was compared.", "The gap in r²SCAN+rVV10 is typically 20 to 30% too narrow, by our tests.", "With spin–orbit coupling a gap in r²SCAN+rVV10 is usually too narrow, so it needn't be nearer the real one than the gap without."], "caution": "Some of these results are doubtful; see the notes after them.", "values": {"formation_energy_eV_per_atom": -1.863, "energy_above_hull_meV_per_atom": 2, "cohesive_energy_eV_per_atom": 5.11, "band_gap_eV": 3.88, "gap_is_direct": false, "least_direct_gap_eV": 4.11, "density_g_per_cm3": 5.51, "volume_Å3_per_atom": 14.57, "magnetic_order": "none", "formation_energy_with_spin_orbit_eV_per_atom": -1.809, "band_gap_with_spin_orbit_eV": 3.54, "least_direct_gap_with_spin_orbit_eV": 3.71, "dimensions_of_bonding": 2, "is_polar": false, "nearest_neighbours_Å": {"C–O": 1.29, "Pb–F": 2.27, "K–O": 2.69}, "neighbours": {"K": "6 O (3 at 2.69 and 3 at 2.83 Å) and 3 F at 3.05 Å", "Pb1": "2 F at 2.41 Å and 6 O at 2.65 Å [PbF₂O₆ hexagonal bipyramid]", "Pb2": "1 F at 2.27 Å and 6 O at 2.68 Å [3 more O at 3.10 Å]", "C1 and C2": "3 O at 1.29 Å", "O1": "1 C at 1.29 Å, 2 Pb at 2.65 Å and 2 K at 2.83 Å", "O2": "1 C at 1.29 Å, 2 Pb at 2.68 Å and 1 K at 2.69 Å", "F": "2 Pb at 2.27 and 2.41 Å (180° apart) and 3 K at 3.05 Å"}, "shortest_distances_of_other_pairs_Å": {"Pb–Pb": 3.71, "K–Pb": 3.77}, "lowest_mixture_of_other_formulas": [{"formula": "KPb2(CO3)2F", "space_group": "P6_3/mmc", "share_of_atoms": 0.947, "formation_energy_eV_per_atom": -1.804, "structure_is_from": "the Materials Project"}, {"formula": "KF", "space_group": "Fm-3m", "share_of_atoms": 0.053, "formation_energy_eV_per_atom": -2.967, "structure_is_from": "the Materials Project"}], "energy_above_that_mixture_meV_per_atom": 2}, "measured": ["Measured at an unlisted temperature: a = 5.299 Å and c = 23.233 Å (Lin et al., Inorganic Chemistry, 2015; COD 4346637). The relaxed volume is 2.0% smaller. In the measured cell, the relaxed fractional coordinates put every atom within 0.05 Å of its measured place.", "The measured optical gap is 4.32 eV, at an unstated temperature, by diffuse reflectance, taken here to be of the form with space group P6_3/mmc (Lin et al., Inorganic Chemistry, 2015).", "Measured: volume 14.87 Å³/atom (293 K, diffraction)."], "structure": {"cell": {"a": 5.272, "c": 23.001}, "sites": [["K", "4f", "1/3", "2/3", 0.6533], ["Pb", "2c", "1/3", "2/3", 0.25], ["Pb", "4f", "1/3", "2/3", 0.0463], ["C", "2b", 0, 0, 0.25], ["C", "4e", 0, 0, 0.0649], ["O", "6h", 0.8589, 0.7178, 0.25], ["O", "12k", 0.1411, 0.2822, 0.5646], ["F", "4f", "1/3", "2/3", 0.1451]], "relaxed_in": "r²SCAN+rVV10", "before_relaxation": {"source": "a measured one from the Crystallography Open Database", "space_group": "P6_3/mmc", "cell": {"a": 5.299, "c": 23.233}, "sites": [["K", "4f", "1/3", "2/3", 0.6531], ["Pb", "2c", "1/3", "2/3", 0.25], ["Pb", "4f", "1/3", "2/3", 0.0484], ["C", "2b", 0, 0, 0.25], ["C", "4e", 0, 0, 0.0661], ["O", "6h", 0.8611, 0.7222, 0.25], ["O", "12k", 0.14, 0.28, 0.5648], ["F", "4f", "1/3", "2/3", 0.1452]]}}, "notes_on_the_results": {"notes": ["Through its 6 O and 2 F, Pb1 shares edges with 3 C, and corners with 8 Pb. Through its 6 O and 1 F, Pb2 shares edges with 3 C, and corners with 7 Pb. Through its 3 O, each C shares edges with 3 Pb. That count leaves out K.", "The strongest bonds, judged by their lengths, form layers, and the shortest contact between those is C–C at 2.99 Å.", "The relaxed crystal is itself among the listed phases, one from the Materials Project, and the Materials Project or the COD lists a sample in its space group.", "No moments survive from a start with parallel spins.", "The band gap is indirect, from a point near k = (0.34, 0.3, 0) to Γ. The least direct gap lies at Γ. Here k is in the reciprocal axes of the conventional cell.", "Its band edges weren't searched for again with spin–orbit coupling, so its gap with that may be too wide."]}, "run_times": {"relaxation_and_ground_state": ["The learned potential PET-MAD, first guess at the structure, which DFT may not use (38 atoms): 12 s on 4 vCPUs (AMD EPYC).", "r²SCAN+rVV10 single point (38 atoms, 25 k-points, spin-polarised): 10 s on 16 vCPUs (AMD EPYC).", "r²SCAN+rVV10 single point (38 atoms, 16 k-points): 11 s on 4 vCPUs (AMD EPYC).", "r²SCAN+rVV10 relaxation, 2 runs (38 atoms): 14 s (98 k-points, 2 steps) and 15 s (25 k-points, 8 steps) on 16 vCPUs (AMD EPYC).", "r²SCAN+rVV10 single point with band energies, 3 runs (38 atoms, 25 k-points): from 13 s (bands at 25 k-points) to 13 s (bands at 20 k-points) on 16 vCPUs (AMD EPYC), summing to 39 s.", "r²SCAN+rVV10+SOC single point with band energies (38 atoms, 16 k-points, bands at 8 k-points): 20 s on 16 vCPUs (AMD EPYC).", "Together these used 28 vCPU-minutes."]}}